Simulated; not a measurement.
{"title": "The residual resistivity of RuSi (CsCl type) with Cl on sites of Si, 6.1 for each 100 of all its sites, which is 12% of its Si sites", "composition, at.%": {"Si": 43.9, "Ru": 50.0, "Cl": 6.1}, "the perfect crystal": "RuSi (CsCl type), Pm-3m (221)", "series": ["The residual resistivity of RuSi (CsCl type) with Cl on sites of Si", "The residual resistivity of RuSi (CsCl type) with defects, about 6 for each 100 of all the crystal's sites", "The residual resistivity of silicides with Cl on sites of Si, about 6 for each 100 of all the crystal's sites"], "method": "The Kubo–Greenwood formula, summed by our own script on the levels and velocities of plane-wave PAW DFT in VASP 6.6.1, in r²SCAN, PBEsol and LDA, all on structures that PBEsol relaxed at 400 eV on 2×2×2 k-points. Each method has one self-consistent run on each cell, on 8 other inequivalent k-points, at 400 eV, with a Gaussian smearing of 0.1 eV and the PBE PAW datasets Si, Cl and Ru. The runs have no spin, and no moments were tried. A periodic cell conducts perfectly by itself, so each one's conductivity, as a mean over directions, was summed with an added scattering rate η of 0.1 to 0.5 eV (a Lorentzian's half width), and fitted to 1/(ρ + aη) + cη. The result is the cells' mean ρ, and the extrapolation is our own. The atoms are at rest, so it leaves out phonons, as well as grain boundaries, surfaces, spin–orbit coupling and localisation beyond the cell.", "structures found by": "Three supercells of different shapes each had 106 Si and 106 Ru sites. In each, 13 random Si atoms were replaced by Cl. Each cell was shaken and relaxed on the learned potential PET-MAD, and PBEsol then relaxed its atoms and its cell. The disorder is frozen in, and wasn't annealed. We didn't calculate whether the crystal would hold so much, or would hold it in this form, so a real film may instead have other defects, clusters or a second phase.", "our tests": "We compared about 680 of our results with about 3 defects for each 100 sites, in PBEsol, with the dilute limit by another method and program, which they needn't match exactly. In hosts with ample carriers, about 530 defects with no spin gave a median of 0.99 times that limit, with four fifths between 0.78 and 1.22 times, and all between 0.3 and 2.5. Another 70 weak scatterers, whose limit is under 5 µΩ·cm, gave 0.8 to 2.3 times, and 34 that were run with spin 0.2 to 1.9. In semimetals and other hosts with few carriers, 46 gave 0.1 to 3.3 times. That leaves out the cases that we call unresolved and ten whose guests lay in another place, and no larger amount was compared. The functionals share these errors, so their spread is no bound on them.", "lab check": "This method narrowly passed its lab check on crystals. r²SCAN (or PBEsol, for three with moments) was off by a factor of 1.32 on average, where our limit for passing is 1.35, against the measured residual resistivities of 21 crystals with 2 to 26% of vacancies or solutes. It gave 0.6 to 1.3 times the measured value, but 3.5 times for one nitride whose perfect crystal is unstable. It put in the right order all ten pairs that differ only in amount, and whose measured values differ by over 20%. None had interstitials or exchanged atoms, and none was of NiAl, TiN, Ru, Mo, Rh or Ir.", "results": {"r²SCAN": {"the residual resistivity, in µΩ·cm": 93.2, "the same from each cell alone, µΩ·cm": [79.9, 105, 94.7], "the same from η of 0.2 to 0.6 eV, µΩ·cm": 101, "the same for the perfect crystal, which should give zero, µΩ·cm": 2.0, "states at the Fermi level, per eV and atom": 0.29, "the perfect crystal's states there": 0.12}, "PBEsol": {"the residual resistivity, in µΩ·cm": 86.9, "the same from each cell alone, µΩ·cm": [76.7, 92.4, 91.7], "the same from η of 0.2 to 0.6 eV, µΩ·cm": 94.3, "the same for the perfect crystal, which should give zero, µΩ·cm": 1.7, "states at the Fermi level, per eV and atom": 0.32, "the perfect crystal's states there": 0.14}, "LDA": {"the residual resistivity, in µΩ·cm": 85.2, "the same from each cell alone, µΩ·cm": [75.9, 90.3, 89.6], "the same from η of 0.2 to 0.6 eV, µΩ·cm": 92.5, "the same for the perfect crystal, which should give zero, µΩ·cm": 1.7, "states at the Fermi level, per eV and atom": 0.32, "the perfect crystal's states there": 0.14}}, "the methods' range, as % of their mean": 9, "the resistivity over the number of defects for each 100 of all the sites, µΩ·cm": {"r²SCAN": 15, "PBEsol": 14, "LDA": 14}, "each element's rough share of the states at the Fermi level within the atoms' spheres, in r²SCAN, %": {"Si": 9, "Ru": 84, "Cl": 7}, "the relaxed cells, in PBEsol": {"density, g/cm³": 8.53, "the perfect crystal's density, g/cm³": 8.67, "swelling over the perfect crystal with as many sites, % by volume (unsure by 0.5 points or more)": 2.3, "the largest principal strain of any cell against the perfect crystal, at equal volumes, % (unsure by up to 2 points)": 0.6, "rms move of the atoms from their sites, Å": 0.14, "shortest and typical distance from an atom of the first element to the nearest of the second, Å": {"Cl–Cl": [2.77, 3.18], "Cl–Si": [2.73, 2.85], "Cl–Ru": [2.25, 2.34], "Si–Si": [2.73, 2.88], "Si–Ru": [2.32, 2.45], "Ru–Ru": [2.72, 2.87]}}, "the first cell": {"vectors, Å": [[0.023, -11.733, 5.898], [2.931, -5.842, -11.736], [14.681, 2.904, 2.949]], "atoms, Å": [["Si", 4.36, -10.26, -7.28], ["Si", 4.5, -16.13, -4.33], ["Si", 4.41, -13.2, -4.45], ["Si", 4.41, -13.19, -1.44], ["Si", 4.38, -10.23, -4.39], ["Si", 4.41, -10.29, -1.48], ["Si", 4.52, -10.42, 1.55], ["Si", 4.5, -10.42, 4.55], ["Si", 4.39, -7.28, -7.31], ["Si", 4.38, -7.31, -4.4], ["Si", 4.4, -7.3, -1.5], ["Si", 4.44, -7.34, 4.55], ["Si", 4.42, -4.36, -7.31], ["Si", 4.38, -4.43, -4.39], ["Si", 4.38, -4.37, -1.42], ["Si", 7.32, -10.18, -7.28], ["Si", 4.41, -13.23, 1.51], ["Si", 4.42, -1.51, -1.45], ["Si", 4.46, -1.56, 1.52], ["Si", 7.36, -16.12, -4.34], ["Si", 7.35, -13.26, -1.4], ["Si", 7.31, -10.2, -4.43], ["Si", 7.27, -10.22, -1.47], ["Si", 7.34, -10.17, 1.48], ["Si", 7.36, -10.26, 4.55], ["Si", 7.35, -7.31, -7.28], ["Si", 7.34, -7.27, -4.37], ["Si", 7.33, -7.33, -1.46], ["Si", 7.37, -7.38, 1.41], ["Si", 10.37, -13.22, -4.42], ["Si", 7.34, -4.43, -7.31], ["Si", 7.33, -4.48, -1.4], ["Si", 7.37, -4.36, 1.49], ["Si", 10.3, -10.22, -7.25], ["Si", 7.29, -1.52, -1.36], ["Si", 7.35, -1.5, 1.53], ["Si", 10.27, -7.31, -7.3], ["Si", 10.3, -4.42, -10.21], ["Si", 10.35, -13.27, -1.43], ["Si", 10.32, -10.21, -4.38], ["Si", 10.34, -10.19, 1.49], ["Si", 10.28, -7.32, -4.38], ["Si", 10.3, -7.36, -1.47], ["Si", 10.31, -7.33, 1.49], ["Si", 10.31, -7.38, 4.47], ["Si", 13.23, -13.17, -4.37], ["Si", 10.28, -4.4, -7.32], ["Si", 10.32, -4.45, -4.39], ["Si", 10.3, -4.5, -1.42], ["Si", 10.28, -4.42, 1.51], ["Si", 10.28, -4.4, 4.42], ["Si", 10.38, -1.46, -4.43], ["Si", 10.28, -1.46, 1.52], ["Si", 13.21, -7.32, -7.31], ["Si", 10.29, 1.49, 1.48], ["Si", 13.28, -13.19, -1.43], ["Si", 13.23, -10.27, -4.39], ["Si", 13.22, -10.24, -1.46], ["Si", 13.29, -10.24, 1.49], ["Si", 13.26, -10.23, 4.44], ["Si", 13.2, -7.34, -4.37], ["Si", 13.23, -7.34, -1.45], ["Si", 13.22, -7.35, 1.48], ["Si", 13.25, -7.35, 4.42], ["Si", 13.19, -7.36, 7.32], ["Si", 13.22, -4.4, -7.32], ["Si", 13.23, -4.39, -4.39], ["Si", 13.22, -4.41, -1.45], ["Si", 13.19, -4.41, 1.46], ["Si", 13.15, -4.4, 4.4], ["Si", 16.16, -10.24, -4.37], ["Si", 13.23, -1.46, -4.41], ["Si", 13.24, -1.45, -1.46], ["Si", 13.18, -1.44, 1.45], ["Si", 13.18, -1.46, 4.41], ["Si", 13.22, 1.46, 1.43], ["Si", 16.11, -4.42, -7.31], ["Si", 16.13, -10.25, -1.44], ["Si", 16.18, -10.26, 1.51], ["Si", 1.5, -13.16, 1.48], ["Si", 16.13, -7.31, -4.39], ["Si", 16.16, -7.35, -1.47], ["Si", 1.48, -10.26, -1.46], ["Si", 1.54, -10.35, 4.52], ["Si", 16.13, -4.4, -4.37], ["Si", 16.14, -4.4, -1.46], ["Si", 1.43, -7.31, -1.53], ["Si", 1.28, -7.16, 1.32], ["Si", 16.12, -1.46, -4.38], ["Si", 1.47, -4.38, -4.42], ["Si", 1.44, -4.39, -1.51], ["Si", 1.39, -4.37, 1.43], ["Si", 1.46, -1.47, -1.48], ["Cl", 4.16, -7.7, 1.53], ["Cl", 4.4, -4.85, 1.61], ["Cl", 7.45, -13.07, -4.25], ["Cl", 7.31, -7.32, 4.22], ["Cl", 7.39, -4.02, -4.31], ["Cl", 7.49, -12.93, 1.52], ["Cl", 10.15, -10.43, -1.44], ["Cl", 10.28, -10.58, 4.36], ["Cl", 10.24, -1.7, -1.49], ["Cl", 16.39, -13.25, -1.47], ["Cl", 1.64, -9.99, 1.61], ["Cl", 1.62, -7.51, 4.11], ["Cl", 4.48, -7.39, -10.26], ["Ru", 14.55, -2.88, 5.81], ["Ru", 14.65, -8.81, 8.76], ["Ru", 2.88, -14.68, -5.82], ["Ru", 2.99, -14.59, -2.87], ["Ru", 2.87, -11.67, -5.84], ["Ru", 2.95, -11.71, -2.94], ["Ru", 3.02, -11.77, -0.02], ["Ru", 3.03, -11.87, 3.03], ["Ru", 2.87, -8.79, -8.77], ["Ru", 2.94, -8.76, -5.89], ["Ru", 2.91, -8.8, -3.01], ["Ru", 2.94, -8.73, -0.21], ["Ru", 3.19, -9.0, 3.21], ["Ru", 2.91, -5.79, -8.7], ["Ru", 2.91, -5.84, -5.85], ["Ru", 2.91, -5.88, -2.96], ["Ru", 2.78, -5.83, -0.11], ["Ru", 2.74, -5.77, 2.94], ["Ru", 2.92, -2.93, -5.87], ["Ru", 2.91, -2.99, -2.96], ["Ru", 2.88, -2.91, -0.07], ["Ru", 3.01, -0.03, 0.02], ["Ru", 5.88, -14.76, -5.76], ["Ru", 5.87, -14.68, -2.84], ["Ru", 5.85, -11.61, -5.85], ["Ru", 5.85, -11.71, -2.9], ["Ru", 5.9, -11.72, 0.0], ["Ru", 5.91, -11.77, 3.06], ["Ru", 5.82, -8.73, -8.67], ["Ru", 5.86, -8.74, -5.81], ["Ru", 5.84, -8.8, -2.93], ["Ru", 5.89, -8.85, -0.04], ["Ru", 5.97, -8.93, 3.06], ["Ru", 5.9, -8.92, 5.97], ["Ru", 5.94, -5.83, -8.74], ["Ru", 5.81, -5.88, -5.88], ["Ru", 5.82, -5.91, -2.87], ["Ru", 5.95, -5.87, -0.01], ["Ru", 5.99, -5.81, 3.02], ["Ru", 5.78, -2.94, -5.9], ["Ru", 5.78, -2.99, -2.83], ["Ru", 5.92, -2.94, 0.03], ["Ru", 5.94, -2.9, 3.04], ["Ru", 5.88, -0.07, 0.07], ["Ru", 8.88, -14.7, -2.86], ["Ru", 8.81, -11.61, -5.8], ["Ru", 8.82, -11.74, -2.89], ["Ru", 8.84, -11.72, 0.02], ["Ru", 8.76, -11.64, 2.92], ["Ru", 8.8, -8.76, -5.82], ["Ru", 8.75, -8.78, -2.95], ["Ru", 8.8, -8.78, 0.0], ["Ru", 8.84, -8.75, 2.88], ["Ru", 8.87, -8.82, 6.01], ["Ru", 8.82, -5.86, -8.78], ["Ru", 8.87, -5.89, -5.88], ["Ru", 8.87, -5.93, -2.86], ["Ru", 8.84, -5.9, 0.04], ["Ru", 8.86, -5.82, 2.94], ["Ru", 8.92, -2.96, -5.91], ["Ru", 8.9, -3.03, -2.83], ["Ru", 8.81, -3.01, 0.09], ["Ru", 8.83, -2.93, 2.98], ["Ru", 8.72, -0.03, 0.15], ["Ru", 11.78, -14.68, -2.85], ["Ru", 11.79, -11.64, -5.8], ["Ru", 11.78, -11.78, -2.93], ["Ru", 11.82, -11.77, 0.02], ["Ru", 11.9, -11.68, 2.86], ["Ru", 11.72, -8.75, -5.86], ["Ru", 11.79, -8.76, -2.97], ["Ru", 11.82, -8.77, 0.04], ["Ru", 11.82, -8.73, 2.93], ["Ru", 11.83, -8.76, 5.93], ["Ru", 11.74, -5.86, -8.72], ["Ru", 11.77, -5.85, -5.82], ["Ru", 11.78, -5.87, -2.9], ["Ru", 11.76, -5.89, 0.02], ["Ru", 11.74, -5.85, 2.95], ["Ru", 11.72, -5.87, 5.87], ["Ru", 11.78, -2.95, -5.86], ["Ru", 11.81, -2.98, -2.97], ["Ru", 11.78, -3.0, 0.05], ["Ru", 11.72, -2.93, 2.96], ["Ru", 11.84, 0.01, 0.1], ["Ru", 11.72, -0.02, 2.98], ["Ru", 14.66, -14.7, -2.93], ["Ru", 14.65, -11.67, -2.96], ["Ru", 14.68, -11.66, 0.07], ["Ru", 14.74, -11.75, 2.98], ["Ru", 14.62, -8.79, -5.84], ["Ru", 14.67, -8.78, -2.93], ["Ru", 14.72, -8.77, -0.01], ["Ru", 14.7, -8.84, 2.9], ["Ru", 14.71, -8.86, 5.92], ["Ru", 14.66, -5.86, -5.85], ["Ru", 14.69, -5.87, -2.93], ["Ru", 14.67, -5.87, -0.02], ["Ru", 14.61, -5.79, 2.86], ["Ru", 14.53, -5.82, 5.86], ["Ru", 14.65, -2.96, -5.81], ["Ru", 14.69, -2.94, -2.92], ["Ru", 14.68, -2.93, -0.02], ["Ru", 14.59, -2.9, 2.88], ["Ru", 14.71, -0.02, -0.02], ["Ru", 14.6, -0.04, 2.88]]}, "run_times": ["relaxations with the learned potential PET-MAD, and not DFT, 4 runs (212 atoms): 35 to 109 s each on 4 vCPUs (AMD EPYC).", "PBEsol relaxation, in VASP, 8 runs (212 atoms): 320 to 6,138 s each on 32 vCPUs (AMD EPYC, Intel Xeon).", "r²SCAN single point with optical matrix elements, in VASP, 6 runs (212 atoms): 1,211 to 3,508 s each on 32 vCPUs (AMD EPYC).", "PBEsol single point with optical matrix elements, in VASP, 6 runs (212 atoms): 935 to 2,902 s each on 32 vCPUs (AMD EPYC).", "LDA single point with optical matrix elements, in VASP, 6 runs (212 atoms): 882 to 2,454 s each on 32 vCPUs (AMD EPYC, Intel Xeon)."]}